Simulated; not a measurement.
{"formula": "KNdS2", "space_group": "R-3m", "property": "point defect", "of": {"defect": "K vacancy"}, "method": {"name": "r²SCAN+rVV10 supercell at one k-point, searched from several starting structures in PBEsol, corrected for its size, and set against HSE06's band edges", "program": "VASP 6.6.1, with our DFT code for the band edges and the permittivity, and pydefect 0.10.1 for the correction"}, "notes": ["Charges from +3 to −1 were calculated, in a supercell of 48 atoms whose images lie 11.3 Å apart. There, at one mean-value k-point, away from Γ, VASP relaxed 14 defect structures with PBEsol, and then, with r²SCAN+rVV10, the best at each charge that the defect held. A relaxation stops, often at its first step in the second functional, once it is predicted to gain under 4 meV more in the first or 8 meV in the second, and that gain is counted. One that runs out of steps may have up to 50 meV left. The size correction (after Kumagai and Oba) uses a static permittivity of 7.2 to 14.5 by axis.", "The remaining notes are on the crystal's structure and ground state.", "Nd is calculated as trivalent, with its 4f electrons held in the core, so their moment and levels are left out. Its PAW file is pslibrary's, regenerated with an added f projector that was set by agreement with VASP.", "The gap in r²SCAN+rVV10 is usually too narrow, but the 4f levels that are left out, above all Pr's and Tb's, can really lie inside a wide gap, and make the real one narrower still."], "caution": "Some of these results are doubtful; see the notes after them.", "structure": {"cell": {"a": 4.17, "c": 21.857}, "sites": [["K", "3a", 0, 0, 0], ["Nd", "3b", 0, 0, 0.5], ["S", "6c", 0, 0, 0.237]], "relaxed_in": "r²SCAN+rVV10", "starting_structure": "a measured one from the Crystallography Open Database"}, "values": {"host_band_gap_eV": 3.13, "stable_charges": [1, -1], "further_charges_may_be_stable": true, "transition_levels": [{"charges": "+1/-1", "above_valence_band_eV": 0.41, "below_conduction_band_eV": 2.71}], "formation_energy_with_fermi_level_at_valence_band_top_eV": {"+1": 1.44, "-1": 2.26}, "formation_energy_with_fermi_level_in_mid_gap_eV": 0.7, "growth_for_these_energies": {"favours_the_defect": "most", "chemical_potentials_from_elements_at_0_K_eV": {"K": -2.4}, "in_equilibrium_with": ["solid NdS₂ from the Materials Project"]}, "opposite_growth": {"chemical_potentials_from_elements_at_0_K_eV": {"K": 0.0}, "in_equilibrium_with": ["elemental K"], "adds_to_formation_energy_eV": 2.4}}, "ground_state": {"method": "r²SCAN+rVV10", "program": "our DFT code", "energy_above_hull_meV_per_atom": 0, "magnetic_order_without_4f_moments": "none"}, "notes_on_the_results": {"notes": ["Aligned by the mean electrostatic potential, HSE06's valence-band top lies 0.37 eV below r²SCAN+rVV10's, and its conduction-band bottom 0.21 eV above r²SCAN+rVV10's, whose gap is 2.55 eV with the supercell's settings. The 4f electrons of Nd are held in the core, so any band edge, level or trapping that they would bring is left out. Unless it is said below, a deep level stays put while those edges move, so its depth changes by that edge's shift.", "The level (+1/−1) takes more than one electron at once, but there the charge 0 lies 0.01 eV higher with its hole self-trapped (and its self-interaction taken out), so near that a negative U isn't shown.", "At a charge of −1, its 6 nearest S (at first 3.20 Å away) move about 0.05 Å outwards. At a charge of +1, one S atom nearby moves 1.2 Å towards the site, and then has 1 S at 2.10 Å, while one other S atom moves 1.1 Å towards the site.", "The following capture's numbers are only for information, and aren't settled, since one of its two states is never stable. At a charge of 0 the defect can capture an electron from the conduction-band bottom, which frees 2.72 eV. The atoms then move, by 3.2 amu^½ Å in mass-weighted distance, and give 0.54 eV to phonons, so the emission peaks at 2.18 eV. Of that relaxation, 0.22 eV is the correction for the cell's size, mostly for the ions' polarisation beyond it. The motion and its forces are only those within the cell. By the forces that set off that motion, the phonons' mean energy is 23 meV, and so the Huang–Rhys factor is 24. That makes the band 0.26 eV wide at half its height in the cold, and 0.41 eV at 300 K. The two states' parabolas cross 2.2 eV up, which is the classical barrier to capture without light. Any error in HSE06's gap passes into these energies. This capture is at the level (0/−1), 0.40 eV above the valence-band top and 2.72 eV below the conduction-band bottom. That isn't among the levels above, since the state at a charge of 0 misses being stable by 0.01 eV where it comes nearest. In that state the hole traps itself. It is shared by two S, which close from 3.85 to 3.60 Å and hold 44% and 24% of its orbital.", "With the Fermi level at the valence-band top, Nd on K's site and a distant vacancy of Nd together cost 2.0 eV less, so there this vacancy may turn into such a pair.", "With the Fermi level at the valence-band top, the formation energy is 1.86 eV at a charge of 0. By these runs that charge is never stable.", "With the Fermi level less than 0.86 eV below the conduction-band bottom its energy is below zero, so it would form until it had pushed the Fermi level back.", "Only the nearest neighbours are listed, so longer bonds may be left out. HSE06 often makes so wide a gap too narrow, by a few tenths of an eV or, in the widest, by over 2 eV, so levels may lie further from one edge or both than is given, and one just inside the true gap may be missed. The edges' error also passes into the formation energies of charged states, and of those with a shallow or localised carrier.", "The remaining notes are on the crystal's structure and ground state.", "Learned potentials relaxed some other structures of this formula and put them higher, and DFT didn't calculate them, so one may still be lower."], "on_the_method": {"known_error": "This sort of defect wasn't checked systematically, but donors' levels deeper than 0.1 eV were 0.4 eV from measured ones on average, and anion vacancies' 0.6 eV; formation energies were 0.5 eV off for Schottky and Frenkel pairs, nearly all in halides, and a like calculation of neutral oxygen vacancies was 0.8 eV off."}}, "run_times": {"this_property": ["Our DFT code, r²SCAN single point, 2 runs (4 atoms): 9 s (108 k-points) and 13 s (392 k-points) on 4 vCPUs (Intel Xeon).", "Our DFT code, r²SCAN single point with band energies, 3 runs (4 atoms): from 6 s (108 k-points, bands at 8 k-points) to 12 s (196 k-points, bands at 4 k-points) on 4 vCPUs (Intel Xeon), summing to 28 s.", "Our DFT code, HSE06 single point (4 atoms, 108 k-points): 22 s on 16 vCPUs (Intel Xeon).", "Our DFT code, r²SCAN DFPT Γ-point phonons, permittivity and Born charges with their ground state (4 atoms, 108 k-points, 144-point k-mesh for the field's response in a reduced basis, 400-point k-mesh for the sum of the electric susceptibility): 4.4 min on 4 vCPUs (Intel Xeon).", "pydefect, finite-size charge corrections, 18 runs: 2 to 4 s each on 4 vCPUs (Intel Xeon), summing to 50 s.", "Its runs, timed or not, include those on the perfect crystal, and any on an element, but not those behind its hull of competing phases."]}}